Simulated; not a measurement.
{"formula": "SiTe", "space_group": "Cmc2_1", "property": "Pockels effect", "method": {"name": "r²SCAN perturbation theory for χ⁽²⁾, the Raman tensors and the Born charges, and r²SCAN+rVV10 finite displacements for the vibrations at Γ, in a clamped cell at 0 K and at low optical frequency", "program": "The DFT code, with our own scripts for combining those by Veithen, Gonze and Ghosez's formula", "known_error": "In our tests on three crystals whose gaps in r²SCAN are under 1.5 eV, CdSe's r was 0.9 times the measured one, GaAs's 1.4 times, and CuCl's had the wrong sign."}, "notes": ["r is in Voigt's notation, with x, y and z along a, b and c. Symmetry gives the entries that aren't listed, and all change sign in the inverted crystal.", "Each largest value is over all polarisations of the light and directions of the field. The field's sense, which isn't given, is the one that makes r positive, and its parts' signs follow that.", "A field E changes the refractive index n by −n³rE/2.", "The values leave out spin–orbit coupling.", "The remaining notes are on the crystal's structure and ground state.", "Without spin–orbit coupling, a narrow gap in r²SCAN+rVV10 of a compound of Sb, Te, Hg or Tl can be too wide as well as too narrow."], "structure": {"cell": {"a": 3.839, "b": 14.692, "c": 4.066}, "sites": [["Si", "4a", 0, 0.0414, 0], ["Te", "4a", 0, 0.3496, 0.3936]], "relaxed_in": "r²SCAN+rVV10", "starting_structure": "a calculated one from the Alexandria database"}, "values": {"largest_r_pm_per_V": 28.6, "largest_n3r_pm_per_V": 1059, "largest_n3r_over_the_permittivity_along_the_field_pm_per_V": 66.5, "of_the_largest_r": {"light_polarised": "along c", "field": "along c", "electrons_part_pm_per_V": 18.0, "ions_part_pm_per_V": 10.6, "clamped_permittivity_along_the_field": 15.9, "vibrations_that_give_most": [{"frequency_cm-1": 69, "part_pm_per_V": 10.3, "kinetic_energy": "52% on Si and 48% on Te"}]}, "r_pm_per_V": {"r33": 28.6, "r23": 8.99, "r42": 4.55, "r51": 1.24, "r13": 0.37}, "electrons_parts_pm_per_V": {"r33": 18.0, "r23": 4.65, "r42": 3.75, "r51": 1.53, "r13": 1.42}, "ions_parts_pm_per_V": {"r33": 10.6, "r23": 4.33, "r42": 0.8, "r51": -0.28, "r13": -1.05}, "refractive_indices_for_light_polarised": {"along a": 3.457, "along b": 2.993, "along c": 3.332}}, "ground_state": {"method": "r²SCAN+rVV10", "program": "dft", "energy_above_hull_meV_per_atom": 58, "magnetic_order": "none"}, "notes_on_the_results": {"notes": ["The electrons' response keeps r²SCAN's own gap, which is about 0.8 eV on its k-mesh, though a mesh can miss the band edges. The cell is clamped, as above its acoustic resonances, so the part that a piezoelectric strain adds is left out.", "The product n³r is largest for about the same light and field as r.", "The ratio of n³r to the clamped permittivity along the field is largest for about the same light and field as r."]}, "run_times": {"this_property": ["r²SCAN DFPT Raman tensors and χ⁽²⁾ with their ground state (4 atoms, 72 k-points, 576-point k-mesh for the density and further k-points of its own for the field's response): 5.2 min on 16 vCPUs (AMD EPYC).", "r²SCAN+rVV10 finite-difference Γ-point phonons with their ground state (4 atoms, 336 k-points): 23 s on 16 vCPUs (AMD EPYC).", "r²SCAN DFPT permittivity and Born charges with their ground state (4 atoms, 336 k-points, further k-points of its own for the field's response): 66 s on 4 vCPUs (Intel Xeon 6975P-C).", "Together these used 94 vCPU-minutes."]}}